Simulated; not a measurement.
{"formula": "Na2Ce3Br8", "space_group": "P1", "property": "magnetic ground state among collinear orders", "method": {"name": "r²SCAN+U (U = 1 eV on Ce)", "program": "dft", "known_error": "On oxides and halides of Ce and uranium we have tested it on only two measured magnets, which are too few to give its error."}, "notes": ["The moments are spins alone, and a site's is that within a sphere whose radius is about 0.4 of its atom's shortest bond.", "A label such as Ce1 counts that element's sites, in the structure's order.", "In our tests on UO₂, CeO₂ and CeF₃, the gap in r²SCAN+U was about 1 to 3 eV too narrow (against the measured gaps in Chen and Kaltsoyannis, J. Phys. Chem. C 126, 11426, 2022; Lukens et al., Chemical Science, 2023; and Itoh et al., Journal of Luminescence, 2009)."], "caution": "Some of these results are doubtful; see the notes after them.", "values": {"magnetic_order": "ferromagnetic", "kind_of_order_is_decided_in_this_method": false, "net_moment_μB_per_formula_unit": 6.0, "magnetisation_T": 0.16, "site_moments_μB": {"Ce1": 1.46, "Ce3": 1.37, "Ce2": 1.47}, "list_of_orders_from_another_structure_or_filling": [{"order": "parallel spins", "energy_meV_per_magnetic_atom": 0}, {"order": "spins opposed in none of the Ce–Ce pairs at 3.71 Å, none at 3.93 Å, none at 4.68 Å and all at 7.42 Å", "energy_meV_per_magnetic_atom": 0.2}, {"order": "spins opposed in none of the Ce–Ce pairs at 3.71 Å, none at 3.93 Å, all at 4.68 Å and half at 7.42 Å", "energy_meV_per_magnetic_atom": 0.9}, {"order": "spins opposed in none of the Ce–Ce pairs at 3.71 Å, half at 3.93 Å, all at 4.68 Å and half at 7.42 Å", "energy_meV_per_magnetic_atom": 23}, {"order": "spins opposed in all of the Ce–Ce pairs at 3.71 Å, half at 3.93 Å, all at 4.68 Å and none at 7.42 Å (0.8 to 1.5 μB on Ce)", "energy_meV_per_magnetic_atom": 70}]}, "structure": {"cell": {"a": 7.019, "b": 8.354, "c": 8.482, "alpha": 60.58, "beta": 88.31, "gamma": 88.95}, "sites": [["Na", "1a", 0, 0, 0], ["Na", "1a", 0.0634, 0.4571, 0.0874], ["Ce", "1a", 0.0446, 0.711, 0.542], ["Ce", "1a", 0.5194, 0.5174, 0.5408], ["Ce", "1a", 0.5412, 0.9558, 0.5428], ["Br", "1a", 0.1902, 0.8452, 0.7903], ["Br", "1a", 0.2007, 0.3468, 0.8237], ["Br", "1a", 0.3637, 0.8884, 0.2547], ["Br", "1a", 0.3784, 0.3393, 0.3272], ["Br", "1a", 0.6916, 0.1298, 0.7519], ["Br", "1a", 0.7109, 0.5878, 0.8248], ["Br", "1a", 0.8663, 0.6245, 0.2734], ["Br", "1a", 0.882, 0.0944, 0.2894]], "relaxed_in": "r²SCAN+U (U = 1 eV on Ce)", "starting_structure": "a calculated one from the Alexandria database"}, "ground_state": {"method": "r²SCAN+U", "program": "dft", "energy_above_hull_meV_per_atom": 42}, "notes_on_the_results": {"notes": ["By their coarse meshes of k-points, the list's energies can be several meV off.", "The runs in the list of orders had another structure, spin state or filling of the orbitals than the ground state, so their energies don't measure the coupling of its spins.", "The crystal's relaxation began in space group C2/m with 13 atoms in the primitive cell, and didn't keep that symmetry.", "The magnetic order is undecided, since an order that lay near or below parallel spins in rougher runs has no final run on this structure. The values are for the lowest that has one.", "This is the lowest state found from 14 collinear starts. The list's distances and energies, per Ce, are from rougher runs with fewer k-points, on the structure to which parallel spins first relaxed. With the two compared states relaxed and with the full k-points, the best other state (spins opposed in none of the pairs at 3.71 Å, half at 3.93 Å, all at 4.68 Å and half at 7.42 Å) lies 3.8 meV per Ce higher. The list leaves out further states, from +23 up. In the list, the states at 0 and +0.9 are metals.", "Parallel spins gain 22 meV per Ce by a distortion that changes the crystal's symmetry, to which an opposed order led. Much of that gain may come from another filling of the f orbitals, and not from the atoms' moves.", "Another order, which lay 0.2 meV per Ce above parallel spins in the rougher runs, has no final run on this state's structure. So their lead may be smaller.", "The electrons with a U may settle in several states, and this is the lowest that a search found in this cell. The orbitals with a U have less symmetry than the starting structure, and the atoms were free to follow. An order of f orbitals can distort a crystal far more here than it really does. The moment on Ce is the spin alone, without the orbital moment, which opposes the spin and is usually larger. A run that starts from free atoms' orbitals, with high parallel spins, ends instead in a metal. That lies 6 meV per atom above the lowest state that a search of the orbitals finds, with both on a starting guess that a learned potential had relaxed and DFT hadn't."]}}